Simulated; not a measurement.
{"formula": "MnRh2S4", "space_group": "Fd-3m", "property": "lattice thermal conductivity", "of": {"temperature_K": 600}, "method": {"name": "the phonons' Boltzmann equation with three-phonon, four-phonon and isotope scattering but none by spins, and wave-like tunnelling between branches, on forces from r²SCAN", "program": "The DFT code, phono3py 4.13 and FourPhonon 1.3, with our own scripts for the force constants", "known_error": "In our test of r²SCAN near 300 K on 44 crystals that are bonded in three dimensions, it lay typically 13% above single crystals' measured values and 50% above polycrystals', and one in ten was off by a factor of 2. None of those was a metal or a magnet, or held hydrogen."}, "notes": ["The conductivity is a mean over directions, for the perfect lattice as it is at 0 K, whether or not that survives to this temperature.", "The force constants were fitted to the forces in 44 randomly displaced supercells, with Born charges found by perturbation theory with PBEsol+U, on the crystal as relaxed in that, with a U of 3.9 eV on Mn.", "The forces are those of the antiferromagnetic state that was calculated, at 0 K. Heat that the spins carry is left out, and so is their scattering of phonons. That scattering would lower the lattice's part, above all where the spins are disordered. In our test at 300 K, MnF₂, MnO and MnTe, and NiO and Fe₂O₃ with a U, came out at 0.7 to 1.4 times their measured conductivities, but Cr₂O₃ at 3.4 times.", "The strongest bonds set the cubic forces' share, which says little of a loosely held atom.", "The carriers' medians are weighted by the heat that each mode carries, and that of the free path needn't be the product of the other two. These medians follow whichever modes still carry the heat, so more scattering can raise them.", "Branches are counted from the lowest at each wavevector.", "The phonons' mesh has 729 wavevectors, and a listed mode's share of the heat is that of all its equivalent wavevectors together. The modes nearest Γ also stand for the longer waves that the mesh misses, so their shares, and those of the lowest frequencies, depend on the mesh.", "Tunnelling between branches is in the conductivity, and is left out of the shares of the heat and of the medians.", "The crystal is taken as perfectly ordered, and any mixing of its elements on one kind of site, as in a solid solution, would usually lower the conductivity, and greatly if their masses differ widely.", "The heat capacity and the diffusivity too are the vibrations' alone.", "Wavevectors q are in the reciprocal axes of the conventional cell.", "The remaining notes are on the crystal's structure and ground state.", "r²SCAN can choose the wrong magnetic order, or give one to a crystal that really has none."], "caution": "The crystal's structure or ground state is in some doubt; see the notes after the results.", "values": {"conductivity_W_per_m_K": 13, "isotopically_pure_conductivity_W_per_m_K": 13, "conductivity_in_100_nm_grains_W_per_m_K": 6.4, "frequency_below_which_heat_is_carried_in_100_nm_grains_cm-1": {"50%": 78, "90%": 153}, "percent_of_heat_by_the_lowest_three_branches_in_100_nm_grains": 76, "lattice_thermal_diffusivity_mm2_per_s": 5.8, "isochoric_heat_capacity_MJ_per_m3_K": 2.24, "heat_carriers": {"median_free_path_nm": 85, "median_speed_km_per_s": 2.9, "median_lifetime_ps": 27, "percent_of_heat_capacity_that_carries_half_the_heat": 1.1}, "frequency_below_which_heat_is_carried_cm-1": {"50%": 61, "90%": 120}, "percent_of_heat_by_frequency_cm-1": {"0 to 20": 10, "20 to 40": 25, "40 to 60": 12, "60 to 80": 25, "80 to 100": 12, "100 to 120": 5, "120 to 140": 5, "140 to 160": 1, "over 160": 4}, "percent_of_heat_by_branch": {"1": 29, "2": 34, "3": 25, "4": 2, "5": 2, "6": 2, "7 to 42": 6}, "modes_that_carry_the_most_heat": [{"branch": 3, "at": "q = (1/9, 1/9, 1/9)", "equivalent_wavevectors": 8, "frequency_cm-1": 36, "speed_km_per_s": 5.6, "lifetime_ps": 77, "percent_of_heat": 6.1}, {"branch": 1, "at": "q = (1/9, 1/9, 1/9)", "equivalent_wavevectors": 8, "frequency_cm-1": 18, "speed_km_per_s": 2.8, "lifetime_ps": 270, "percent_of_heat": 5.2}, {"branch": 2, "at": "q = (1/9, 1/9, 1/9)", "equivalent_wavevectors": 8, "frequency_cm-1": 18, "speed_km_per_s": 2.8, "lifetime_ps": 270, "percent_of_heat": 5.2}, {"branch": 3, "at": "q = (1/3, 1/9, 1/9)", "equivalent_wavevectors": 24, "frequency_cm-1": 66, "speed_km_per_s": 5.1, "lifetime_ps": 24, "percent_of_heat": 3.4}, {"branch": 1, "at": "q = (2/9, 0, 0)", "equivalent_wavevectors": 6, "frequency_cm-1": 22, "speed_km_per_s": 3.0, "lifetime_ps": 190, "percent_of_heat": 3.1}, {"branch": 2, "at": "q = (2/9, 0, 0)", "equivalent_wavevectors": 6, "frequency_cm-1": 22, "speed_km_per_s": 3.0, "lifetime_ps": 190, "percent_of_heat": 3.1}, {"branch": 3, "at": "q = (2/9, 0, 0)", "equivalent_wavevectors": 6, "frequency_cm-1": 40, "speed_km_per_s": 5.3, "lifetime_ps": 59, "percent_of_heat": 3.0}, {"branch": 2, "at": "q = (1/3, 1/9, 1/9)", "equivalent_wavevectors": 24, "frequency_cm-1": 36, "speed_km_per_s": 2.9, "lifetime_ps": 56, "percent_of_heat": 2.5}], "heat_capacity_weighted_anharmonic_linewidth_percent_of_frequency": 1.2, "cubic_forces_at_classical_thermal_displacements_percent_of_harmonic": 21, "four_phonon_percent_of_heat_carrying_phonons_scattering": 8, "tunnelling_percent_of_conductivity": 2}, "structure": {"origin_choice": 2, "cell": {"a": 10.012}, "sites": [["Mn", "8a", 0.125, 0.125, 0.125], ["Rh", "16d", 0.5, 0.5, 0.5], ["S", "32e", 0.2631, 0.2631, 0.2631]], "relaxed_in": "r²SCAN", "starting_structure": "a calculated one from the Alexandria database"}, "ground_state": {"method": "r²SCAN", "program": "dft", "energy_above_hull_meV_per_atom": 0, "magnetic_order": "antiferromagnetic"}, "notes_on_the_results": {"notes": ["The conductivity would be 9% higher without four-phonon scattering, and unchanged in the relaxation-time approximation.", "Our own correction for the longest sound waves, which phono3py's mesh samples poorly, gives 12% of the conductivity.", "The grains' walls are taken to scatter every phonon. The conductivity in grains includes 0.26 W/(m K) of tunnelling, which was calculated again with the walls' scattering added to the modes' widths.", "By the fitted force constants, the lowest optical mode at Γ is 129 cm⁻¹, with 73% of its kinetic energy on Rh and 27% on S; and the lowest mode of the waves that double the cell, at L, is 67 cm⁻¹, moving the atoms mostly across the wavevector, with 55% of its kinetic energy on Rh, 34% on S and 11% on Mn. A mode can be low because its atoms are heavy, so these shares needn't show which atom is held most loosely.", "A separate calculation of its harmonic spectrum, by frozen waves, found no imaginary mode at its own wavevectors.", "The remaining notes are on the crystal's structure and ground state.", "Without a U, the gap in r²SCAN of a compound with moments on an open d shell can be several times too narrow."]}, "run_times": {"this_property": ["Drawing of randomly displaced supercells: 1 s on 4 vCPUs (AMD EPYC).", "r²SCAN single point, 48 runs (spin-polarised): from 12 s (42 atoms, 9 k-points) to 56 s (70 atoms, 9 k-points) on 16 vCPUs (AMD EPYC), summing to 26 min.", "PBEsol+U single point, 2 runs (14 atoms, spin-polarised): 12 s (4×4×4 k-mesh) and 14 s (6×6×6 k-mesh) on 4 vCPUs (AMD EPYC).", "PBEsol+U relaxation (14 atoms, 4×4×4 k-mesh, spin-polarised, 5 steps): 17 s on 4 vCPUs (AMD EPYC).", "PBEsol+U single point with band energies, 2 runs (14 atoms, 6×6×6 k-mesh, spin-polarised): 17 s (bands at 6 k-points) and 31 s (bands at 30 k-points) on 4 vCPUs (AMD EPYC).", "PBEsol+U DFPT permittivity and Born charges with their ground state (14 atoms, 6×6×6 k-mesh, further k-points of its own for the field's response, spin-polarised): 44 s on 16 vCPUs (AMD EPYC).", "phono3py and FourPhonon, phonon Boltzmann transport with three-phonon scattering and randomly sampled four-phonon processes, after a fit of force constants to given forces (14 atoms, 729 three-phonon q-points): 1.8 min on 16 vCPUs (AMD EPYC).", "Together these used 7.7 vCPU-hours."]}}